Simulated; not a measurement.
{"formula": "Cu7PSe6", "space_group": "Pna2_1", "property": "orbital make-up of the electronic states", "method": {"name": "r²SCAN, with Löwdin's projections of the states", "program": "our DFT code", "known_error": "In our tests on 61 crystals, our DFT code and VASP agreed within 0.05 eV on a centre and 1 point on a share nine times in ten, but another choice of orbitals often changes a share by 10 to 60% of itself, and typically moves a centre by 0.1 eV, or by 0.3 for an early metal's d and 0.7 for a metal's p."}, "notes": ["Our DFT code projects the states on free atoms' orbitals, made orthogonal by Löwdin's method, and our own script averages over energy, so counts and shares are approximate.", "A shell's centre is the mean energy of the middle 80% of its filled states, over all its element's atoms, and its marks are the means around their 10% and 90% points. Its count includes its share of the bonds, so a formally empty shell has one too.", "Energies are from the valence-band top, and states are counted down to −12 eV, or −17 for P 3p and Se 4p. A shell may have gaps between its marks, so its centre is a mean and needn't be a level. Weight in a distant band can pull a mark far out, and the centre too.", "The shares of the highest filled and the lowest empty state are means over any states that are degenerate with them. Those within 0.3 eV can differ, since a flatter band nearby can outweigh that state.", "The rest of the states lies in shells that aren't named, such as most elements' outer s, or in no orbital, as between the atoms. Most metals' empty p shells aren't projected on, so their neighbours' counts and shares take in part of that weight.", "These states are calculated without spin–orbit coupling, which would split Se 4p.", "The remaining notes are on the crystal's structure and ground state.", "r²SCAN puts Cu's and Ag's filled d levels too high, so such a compound's gap is typically 0.6 to 1.1 eV too narrow, and can close."], "caution": "The crystal's structure or ground state is in some doubt; see the notes after the results.", "structure": {"cell": {"a": 14.366, "b": 7.136, "c": 10.059}, "sites": [["Cu", "4a", 0.0391, 0.073, 0], ["Cu", "4a", 0.0585, 0.4499, 0.3356], ["Cu", "4a", 0.1168, 0.7088, 0.1833], ["Cu", "4a", 0.152, 0.0264, 0.2825], ["Cu", "4a", 0.2138, 0.7242, 0.6672], ["Cu", "4a", 0.2317, 0.411, 0.9656], ["Cu", "4a", 0.2342, 0.5446, 0.4261], ["P", "4a", 0.1272, 0.2479, 0.6676], ["Se", "4a", 0.0076, 0.2489, 0.5274], ["Se", "4a", 0.1113, 0.7672, 0.4202], ["Se", "4a", 0.12, 0.506, 0.7912], ["Se", "4a", 0.1287, 0.9947, 0.7937], ["Se", "4a", 0.1217, 0.2815, 0.1459], ["Se", "4a", 0.2531, 0.2467, 0.5397]], "relaxed_in": "r²SCAN", "starting_structure": "a measured one from the Crystallography Open Database"}, "values": {"filled_shells": {"Cu 3d": {"electrons_per_atom": 9.8, "centre_eV": -2.11, "lower_mark_eV": -3.6, "upper_mark_eV": -1.1}, "P 3p": {"electrons_per_atom": 3.0, "centre_eV": null, "lower_mark_eV": null, "upper_mark_eV": -3.0}, "Se 4p": {"electrons_per_atom": 4.7, "centre_eV": -4.07, "lower_mark_eV": -6.6, "upper_mark_eV": -0.8}}, "shares_within_0.3_eV_of_the_valence_band_top_percent": {"Cu 3d": 51, "Se 4p": 43, "the rest": 6}, "shares_within_0.3_eV_of_the_conduction_band_bottom_percent": {"Se 4p": 47, "Cu 3d": 19, "P 3p": 3, "the rest": 31}, "shares_of_the_highest_filled_state_percent": {"Se 4p": 47, "Cu 3d": 46, "the rest": 6}, "shares_of_the_lowest_empty_state_percent": {"Se 4p": 48, "Cu 3d": 25, "the rest": 27}}, "ground_state": {"method": "r²SCAN", "program": "our DFT code", "energy_above_hull_meV_per_atom": 66, "magnetic_order": "none"}, "notes_on_the_results": {"notes": ["Part of P 3p lies far down, among the s bands, which pull its lower mark down to −14.5 eV, and can pull its centre too, which comes out at −7.57 eV, so neither is given as a value.", "The remaining notes are on the crystal's structure and ground state.", "Learned potentials relaxed some other structures of this formula and put them higher, and DFT didn't calculate them, so one may still be lower."]}, "run_times": {"this_property": ["Our DFT code, r²SCAN single point with density of states (56 atoms, 36 k-points, 192-point k-mesh for the density of states): 42 min on 16 vCPUs (Intel Xeon)."]}}